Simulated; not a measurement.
{"series": "B adatoms on metals' fcc (100) faces", "what_changes": "the substrate's metal", "about": "These values are gathered from the members' own records, and the series may have further members that aren't given here. A pair of members is compared in the methods that have both. The methods disagree on it if two put it in opposite orders, each by more than any stated margin, and it's otherwise too close to tell if one is within that margin. Signs are counted likewise. A percentage is null where the mean size is within the margin. Agreement between methods doesn't show that they're right.", "quantities": [{"quantity": "adsorption energy, in eV", "methods_and_checks": ["Plane-wave PAW in the DFT code. Sites and paths were searched on a learned potential that was corrected to each member's first method, and were converged in every semilocal one, while any hybrid's values are single points. An adsorption energy is from the clean slab and the free atom, and is negative where the atom binds. Against 26 measured adsorption energies of metal atoms, nearly all on metals, r²SCAN+rVV10's median error is 26% (0.53 eV; always guessing the measured median gives 15%), and it binds too strongly in 21. That misses our mark of 10%."], "members": [{"member": "Al(100)", "r²SCAN+rVV10": -5.85, "PBEsol": -6.223, "RPBE": -5.486}, {"member": "fcc Co(100)", "RPBE": -6.161, "r²SCAN+rVV10": -6.166}, {"member": "Ni(100)", "RPBE": -6.526, "r²SCAN+rVV10": -7.003}, {"member": "Cu(100)", "note": "Its own record lists a doubt.", "r²SCAN+rVV10": -5.558, "PBEsol": -5.947, "RPBE": -4.987}, {"member": "Rh(100)", "note": "Its own record lists a doubt.", "r²SCAN+rVV10": -7.721, "PBEsol": -8.037, "RPBE": -7.11}, {"member": "Pd(100)", "note": "Its own record lists a doubt.", "PBEsol": -8.39, "r²SCAN+rVV10": -7.902, "RPBE": -7.375}, {"member": "Ag(100)", "note": "Its own record lists a doubt.", "r²SCAN+rVV10": -4.235, "PBEsol": -4.854, "RPBE": -3.876}, {"member": "Ir(100)", "r²SCAN+rVV10": -7.931, "PBEsol": -8.199, "RPBE": -7.252}, {"member": "Pt(100)", "note": "Its own record lists a doubt.", "r²SCAN+rVV10": -8.224, "PBEsol": -8.529, "RPBE": -7.577}, {"member": "Au(100)", "note": "Its own record lists a doubt.", "r²SCAN+rVV10": -5.483, "PBEsol": -6.087, "RPBE": -5.043}], "agreement": {"margin": 0.02, "all methods": {"on_each_member's_sign": {"agree": 10, "disagree": 0}, "on_each_pair's_order": {"agree": 43, "disagree": 2}}, "RPBE against r²SCAN+rVV10": {"on_each_member's_sign": {"agree": 10, "disagree": 0}, "on_each_pair's_order": {"agree": 43, "disagree": 2}, "mean_difference": 0.468, "mean_absolute_difference_as_percent_of_the_mean_size": 7.1, "mean_absolute_difference_in_changes_between_members_as_percent_of_their_mean_size": 13.7}, "PBEsol against r²SCAN+rVV10": {"on_each_member's_sign": {"agree": 8, "disagree": 0}, "on_each_pair's_order": {"agree": 26, "disagree": 2}, "mean_difference": -0.42, "mean_absolute_difference_as_percent_of_the_mean_size": 6.4, "mean_absolute_difference_in_changes_between_members_as_percent_of_their_mean_size": 9.1}}}, {"quantity": "barrier for hopping, in the easiest direction, in eV", "methods_and_checks": ["Plane-wave PAW in the DFT code. Sites and paths were searched on a learned potential that was corrected to each member's first method, and were converged in every semilocal one, while any hybrid's values are single points. A barrier for hopping is the highest saddle on the lowest route that was found from the adatom's lowest site to a copy of it, less that site's energy. On flat faces, mostly of metals, r²SCAN+rVV10's barriers have a median error of 26% against 87 measurements, which misses our mark of 20%."], "members": [{"member": "fcc Co(100)", "RPBE": 1.662, "r²SCAN+rVV10": 1.416}, {"member": "Ni(100)", "r²SCAN+rVV10": 1.037}, {"member": "Cu(100)", "note": "Its own record lists a doubt.", "RPBE": 0.492}, {"member": "Rh(100)", "note": "Its own record lists a doubt.", "r²SCAN+rVV10": 1.344, "PBEsol": 1.384, "RPBE": 1.174}, {"member": "Pd(100)", "note": "Its own record lists a doubt.", "PBEsol": 0.981, "r²SCAN+rVV10": 0.913, "RPBE": 0.773}, {"member": "Ir(100)", "r²SCAN+rVV10": 1.744, "PBEsol": 1.804, "RPBE": 1.651}, {"member": "Pt(100)", "note": "Its own record lists a doubt.", "r²SCAN+rVV10": 1.414, "PBEsol": 1.573, "RPBE": 1.205}, {"member": "Au(100)", "note": "Its own record lists a doubt.", "r²SCAN+rVV10": 0.831, "PBEsol": 0.923, "RPBE": 0.644}], "agreement": {"margin": 0.02, "r²SCAN+rVV10 against RPBE": {"on_each_member's_sign": {"agree": 6, "disagree": 0}, "on_each_pair's_order": {"agree": 13, "disagree": 0, "too_close_to_tell": 2}, "mean_difference": 0.0922, "mean_absolute_difference_as_percent_of_the_mean_size": 14.7, "mean_absolute_difference_in_changes_between_members_as_percent_of_their_mean_size": 33.4}, "PBEsol against RPBE": {"on_each_member's_sign": {"agree": 5, "disagree": 0}, "on_each_pair's_order": {"agree": 10, "disagree": 0}, "mean_difference": 0.244, "mean_absolute_difference_as_percent_of_the_mean_size": 22.4, "mean_absolute_difference_in_changes_between_members_as_percent_of_their_mean_size": 20.5}}}]}